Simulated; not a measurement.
{"formula": "Ga2ThCl6", "space_group": "P2_1/c", "property": "Bader charges", "method": {"name": "r²SCAN+rVV10, with Bader's analysis of the density", "program": "our DFT code", "known_error": "In our tests on over 100 crystals, our DFT code's and VASP's mean charges of an element differed by 0.01 e in the median, and by about 0.3 e at most, in perchlorates, where our DFT code's match a calculation with all the electrons."}, "notes": ["A Bader charge is not an oxidation state: in a salt it's usually smaller, and in an alloy it also counts how the atoms share the space.", "Our own script averages the atoms' charges, and gives any maximum of the density on a bond between two like atoms of a non-metal or metalloid to those atoms.", "The values leave out spin–orbit coupling.", "The remaining notes are on the crystal's structure and ground state.", "The gap of a halide in r²SCAN+rVV10 is typically 25 to 35% too narrow, by our tests."], "caution": "The crystal's structure or ground state is in some doubt; see the notes after the results.", "values": {"mean_charges_e": {"Ga": 0.77, "Th": 2.6, "Cl": -0.69}, "mean_basin_volumes_Å3": {"Ga": 25.3, "Th": 20.3, "Cl": 31.9}}, "structure": {"cell": {"a": 7.352, "b": 5.693, "c": 14.472, "beta": 119.89}, "sites": [["Ga", "4e", 0.3305, 0.1028, 0.8301], ["Th", "2a", 0, 0, 0], ["Cl", "4e", 0.0905, 0.7485, 0.3692], ["Cl", "4e", 0.2623, 0.7547, 0.6712], ["Cl", "4e", 0.3479, 0.2428, 0.0431]], "relaxed_in": "r²SCAN+rVV10", "starting_structure": "a calculated one from the Alexandria database"}, "ground_state": {"method": "r²SCAN+rVV10", "program": "our DFT code", "energy_above_hull_meV_per_atom": 129, "magnetic_order": "none"}, "notes_on_the_results": {"notes": ["The remaining notes are on the crystal's structure and ground state.", "The crystal's relaxation moved far from the starting structure."]}, "run_times": {"this_property": ["Our DFT code, r²SCAN+rVV10 single point with Bader charges (18 atoms, 80 k-points): 14 s on 16 vCPUs (Intel Xeon)."]}}